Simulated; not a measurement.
{"formula": "In2PaVO8", "space_group": "Cmmm", "property": "effective masses", "method": {"name": "r²SCAN without spin–orbit coupling or phonons, as the bare bands' conductivity masses, averaged over each edge's carriers at 300 K", "program": "The DFT code and BoltzTraP2 26.3.1", "known_error": "We have no test on f bands, whose masses depend strongly on the functional."}, "notes": ["A carrier's mass is the harmonic mean over directions.", "The distance to the next band is the least at one k-point, among the states within 0.1 eV of the edge.", "In reality an actinide's 5f bands are much changed by spin–orbit coupling and by correlation, which are left out, so the figures for any edge that is made of them are only a rough guide.", "The remaining notes are on the crystal's structure and ground state.", "Few compounds of Pa have been made, so a missing competing phase is likelier than usual.", "Where empty 5f levels set the gap, that in r²SCAN can be far narrower than a hybrid functional's, and we haven't tested it against measurement."], "structure": {"cell": {"a": 6.772, "b": 6.866, "c": 6.498}, "sites": [["In", "4k", 0, 0, 0.2652], ["Pa", "2b", 0.5, 0, 0], ["V", "2c", 0.5, 0, 0.5], ["O", "4g", 0.1918, 0, 0], ["O", "4h", 0.2235, 0, 0.5], ["O", "8n", 0, 0.3173, 0.2805]], "relaxed_in": "r²SCAN", "starting_structure": "a calculated one from the Alexandria database"}, "values": {"electron_mass_mₑ": 2.1, "electron_masses_by_direction_mₑ": {"along c": 1.2, "along a": 2.8, "along b": 3.8}, "electron_density_of_states_mass_mₑ": 1.9, "effective_density_of_conduction_states_at_300_K_per_cm3": 6.6e+19, "conduction_bottom_at": "Γ", "distance_to_the_next_conduction_band_eV": 0.29, "hole_mass_mₑ": 2.3, "hole_masses_by_direction_mₑ": {"along c": 1.8, "along a": 1.9, "along b": 4.2}, "hole_density_of_states_mass_mₑ": 2.9, "effective_density_of_valence_states_at_300_K_per_cm3": 1.2e+20, "valence_top_at": "Γ", "distance_to_the_next_valence_band_eV": 0.03}, "ground_state": {"method": "r²SCAN", "program": "dft", "energy_above_hull_meV_per_atom": 97, "magnetic_order": "none"}, "run_times": {"this_property": ["r²SCAN single point with band energies (12 atoms, 72 k-points, bands at 75 k-points): 14 s on 4 vCPUs (Intel Xeon).", "r²SCAN single point with band energies, 4 runs (12 atoms, 72 k-points): from 11 s (bands at 252 k-points) to 19 s (bands at 320 k-points) on 16 vCPUs (Intel Xeon), summing to 55 s.", "BoltzTraP2, band interpolation and Boltzmann transport (12 atoms, 5 bands, 573 irreducible k-points): 6 s on 4 vCPUs (AMD EPYC).", "Together these used 16 vCPU-minutes."]}}